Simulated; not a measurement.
{"formula": "NH4BPO4F", "space_group": "P2_13", "property": "vacancy", "of": {"defect": "N vacancy", "charge": 0}, "method": {"name": "r²SCAN supercell, relaxed in a fixed cell", "program": "dft", "known_error": "In 25 pure metals the vacancy's energy was 0.3 eV from the measured one on average and up to 1.1 eV off, and five vacancies other than O's in compounds with a gap were 0.2 to 1.1 eV too low; no alloy or metallic compound was checked, and of magnetic compounds only two oxides, whose O vacancies were 0.3 and 0.9 eV too high."}, "notes": ["Only the neutral defect was calculated, though in a crystal with a gap a charged one may cost less.", "The remaining notes are on the crystal's structure and ground state.", "The gap in r²SCAN is typically 20 to 30% too narrow, by our tests."], "structure": {"cell": {"a": 7.619}, "sites": [["N", "4a", 0.1187, 0.1187, 0.1187], ["H", "4a", 0.1959, 0.1959, 0.1959], ["H", "12b", -0.0104, 0.151, 0.1424], ["B", "4a", 0.3828, 0.3828, 0.3828], ["P", "4a", 0.8524, 0.8524, 0.8524], ["O", "4a", 0.7391, 0.7391, 0.7391], ["O", "12b", 0.0475, 0.7949, 0.8643], ["F", "4a", 0.4888, 0.4888, 0.4888]], "relaxed_in": "r²SCAN", "starting_structure": "a measured one from the Crystallography Open Database"}, "values": {"formation_energy_with_its_atom_put_in_its_element_eV": null, "element_as": null, "change_of_net_moment_muB": null}, "ground_state": {"method": "r²SCAN", "program": "dft", "energy_above_hull_meV_per_atom": 0, "magnetic_order": "none"}, "notes_on_the_results": {"notes": ["Its energy isn't settled. Of the 34 atoms over 5.0 Å away, it moves 1 by more than the 0.5 Å that is allowed. The largest such move is H's 0.73 Å, so the supercell may be too small for it, or the crystal unstable. In a supercell of 96 atoms that repeats every 10.8 Å, the calculation gave 5.31 eV for the vacancy, against N₂ molecules. The cell's net moment changed by 1.00 μB. A lone vacancy's energy in this crystal may be very different, so nothing here counts as a value. A learned potential (PET-OMat) gave DFT its first guess."]}, "run_times": {"this_property": ["The learned potential PET-OMat, relaxations of a supercell with a vacancy (95 atoms, 1 defect position): 8.3 min on 16 vCPUs (AMD EPYC).", "r²SCAN relaxation in a fixed cell, 4 runs (2×2×2 k-mesh): from 30 s (96 atoms, 8 steps) to 97 s (95 atoms, spin-polarised, 19 steps) on 16 vCPUs (AMD EPYC), summing to 3.9 min.", "r²SCAN single point, 6 runs (95 atoms, spin-polarised): from 12 s (2×2×2 k-mesh) to 30 s (16 k-points) on 16 vCPUs (AMD EPYC), summing to 2.2 min.", "r²SCAN single point, 2 runs (48 atoms): 11 s (16 k-points) and 13 s (32 k-points) on 4 vCPUs (AMD EPYC).", "Together these used 3.9 vCPU-hours.", "Its runs, timed or not, include those on the perfect crystal, but not any shared ones behind its element's energy."]}}